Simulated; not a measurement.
{"subject": "Diffusion of P in place of Cu, with one Cu vacancy, along the (101)[010] symmetric tilt boundary of CuAl2 (θ phase)", "series": ["Vacancies, alone or with a guest, diffusing along the (101)[010] symmetric tilt boundary of CuAl2 (θ phase), in which the moving element changes", "Diffusion of P in place of Cu, with one Cu vacancy, along grain boundaries of CuAl2 (θ phase), in which the boundary changes"], "method": "Plane-wave PAW r²SCAN, at a cutoff of 450 eV, with no spin–orbit coupling, zero-point energy, tunnelling or entropy. The periodic cell has 168 sites and one defect, 9.8 Å from its images. Its size is fixed, as are the atoms at its second boundary, 13.3 Å away. The perfect crystal's cell has 96 sites, and meshes that are about as dense. A learned potential proposed the defect's forms and the hops between them, some of several atoms at once, within about 4.5 Å of the boundary. An optimiser of ours then relaxed on r²SCAN's forces the forms that might be lowest, and the forms and saddles of the lowest routes, aiming at 0.03 eV/Å, on 4 k-points and with a Gaussian smearing of 0.25 eV. Those runs had no spin. It passed by those of the host's hops that the potential, corrected by the case's DFT results, put about 0.3 eV or more under their route's top. Hops in which atoms pass from site to site in a ring round the cell, or that take an antisite about half its width from the rest of the defect, were left out. Each relaxed hop was traced from end to end, in steps that move no atom by more than about 1 Å, so a short one may have no points but its ends and its top. No frequencies were calculated. Each energy is a single point on 23 k-points, with a search for lower electronic states, extrapolated from a smearing of 0.15 eV. There the program solves a few k-points and interpolates to the rest, and the search's trials take a coarser mesh. The other methods are such single points on r²SCAN's deciding structures, on 23 k-points, scaled to their own volume of CuAl2: PBEsol (360 eV, lengths × 1.0011) and RPBE (360 eV, lengths × 1.0199). Lengths, charges and moments are r²SCAN's. A route is a chain of hops that carries P on without end, at least partly along the named direction, and its migration barrier is its highest point over that defect's lowest form. A guest and its vacancy or extra atom travel together, within about half the cell's width, so routes on which they part are left out. Of the host's atoms only Cu was sent from site to site, so forms and routes with antisites weren't sought, though any that turned up count. They could raise or lower the barrier. Each migration barrier counts from the lowest state in its own cell, so where the boundary binds the mover it can have a higher one than the crystal and still carry more.", "known_errors": "In random cases without a gap, a second search, twice as hard and on another potential, changed the easiest direction's value by 0.03 eV on average (2% of the mean value), and by over 0.1 eV in 4 of 32, and the other direction's by 0.02 eV on average (1% of the mean value), and by over 0.1 eV in 3 of 32. In tests, mostly of metals' grain boundaries, a new search in a cell of about twice the area changed the easiest direction's value by 0.15 eV on average (8% of the mean value), and by over 0.1 eV in 7 of 12, and the other direction's by 0.13 eV on average (6% of the mean value), and by over 0.1 eV in 3 of 11. One ordered boundary or interface at 0 K isn't a real one, which is more disordered and has many routes. ", "lab_check": "Too few measurements could be compared to pass or fail our migration barriers in conducting compounds. The mean error of r²SCAN was 1.56 eV for 3 loosely measured activation energies of guests in films of TiN (205% of their size, with all of ours too high). Such measurements disagree widely, and a film may have open gaps between its grains.", "clean_boundary": {"method": "r²SCAN", "crystal": "θ phase", "disorientation_deg": 77.37, "energy_J_m2": 0.232, "excess_volume_A": 0.16, "work_of_separation_J_m2": 2.21, "roomiest_hole_radius_A": 1.97, "roomiest_hole_radius_in_the_bulk_A": 1.85, "repeat_in_coincidence_cells": 1, "found_by": "A search of 2,770 trials on interatomic potentials, ranked by the learned PET-MAD, varied the grains' slide, the boundary's number of atoms and its repeat, at the crystal's composition. r²SCAN relaxed the lowest candidates, and this is the lowest of those that ended soundly, or the simplest that ties with it. Another form lies within 3% of its energy."}, "doubts": ["At the boundary a lone Cu vacancy's lowest route passes through antisites in r²SCAN. Those weren't sought systematically beside the guest, so the guest's barrier may be too high, and its values don't compare with that vacancy's.", "Some of these results are doubtful; see the notes after them."], "in_the_perfect_crystal": [{"defect": "P in place of Cu, with one Cu vacancy", "searched": {"PET-MAD": {"starts": 111, "forms": 34, "paths": 365}, "r²SCAN": {"forms": 6, "paths": 5, "further_tops_looked_at": 1}}, "forms": [{"form": "A", "P": {"neighbours_A": {"Cu": [2.41], "Al": [2.54, 2.54, 2.55, 2.55, 2.75, 2.76, 2.76, 2.76]}, "next_atom_beyond_those_A": 4.07, "Voronoi_volume_A3": 14.7, "from_the_nearest_Cu_site_A": 0.17, "Bader_charge_e": -2.26}, "emptiest_Cu_site_before_it_was_emptied": {"neighbours_A": {"Cu": [2.4, 2.4], "Al": [2.56, 2.56, 2.56, 2.56, 2.56, 2.56, 2.56, 2.56]}, "next_atom_beyond_those_A": 4.24, "Voronoi_volume_A3": 12.1}, "nearest_atom_to_that_site_now_A": 2.23, "P_to_that_A": 2.23, "over_the_lowest_form_eV": {"r²SCAN": 0.0}}, {"form": "B", "P": {"neighbours_A": {"Cu": [2.37], "Al": [2.44, 2.48, 2.61, 2.61, 2.71]}, "next_atom_beyond_those_A": 3.0, "Voronoi_volume_A3": 16.3, "from_the_nearest_Cu_site_A": 1.97}, "antisites": ["Al on Cu, 4.2 Å from the empty site"], "atoms_between_sites": ["P"], "element_of_the_empty_site": "Cu", "emptiest_Cu_site_before_it_was_emptied": {"neighbours_A": {"Cu": [2.4, 2.4], "Al": [2.56, 2.56, 2.56, 2.56, 2.56, 2.56, 2.56, 2.56]}, "next_atom_beyond_those_A": 4.24, "Voronoi_volume_A3": 12.1}, "nearest_atom_to_that_site_now_A": 0.31, "P_to_that_A": 2.92, "host_atoms_well_off_their_sites": 1, "over_the_lowest_form_eV": {"r²SCAN": 0.0}}, {"form": "C", "P": {"neighbours_A": {"Cu": [2.36, 2.37], "Al": [2.63, 2.63, 2.64, 2.65, 2.67, 2.67, 2.68, 2.72]}, "next_atom_beyond_those_A": 4.21, "Voronoi_volume_A3": 13.3, "from_the_nearest_Cu_site_A": 0.04, "Bader_charge_e": -2.1}, "emptiest_Cu_site_before_it_was_emptied": {"neighbours_A": {"Cu": [2.4, 2.4], "Al": [2.56, 2.56, 2.56, 2.56, 2.56, 2.56, 2.56, 2.56]}, "next_atom_beyond_those_A": 4.24, "Voronoi_volume_A3": 12.1}, "nearest_atom_to_that_site_now_A": 2.31, "P_to_that_A": 4.83, "over_the_lowest_form_eV": {"r²SCAN": 0.27}}, {"form": "D", "P": {"neighbours_A": {"Cu": [2.36, 2.36], "Al": [2.62, 2.62, 2.64, 2.64, 2.66, 2.66, 2.71, 2.71]}, "next_atom_beyond_those_A": 4.2, "Voronoi_volume_A3": 13.2, "from_the_nearest_Cu_site_A": 0.06, "Bader_charge_e": -2.11}, "emptiest_Cu_site_before_it_was_emptied": {"neighbours_A": {"Cu": [2.4, 2.4], "Al": [2.56, 2.56, 2.56, 2.56, 2.56, 2.56, 2.56, 2.56]}, "next_atom_beyond_those_A": 4.24, "Voronoi_volume_A3": 12.1}, "nearest_atom_to_that_site_now_A": 2.36, "P_to_that_A": 4.3, "over_the_lowest_form_eV": {"r²SCAN": 0.28}}], "main_hops": [{"hop": 1, "between_forms": ["B", "D"], "atoms_that_move_A": [["Al", 2.11], ["P", 2.01]], "P_at_the_top": {"neighbours_A": {"Cu": [2.3, 2.49], "Al": [2.49, 2.5, 2.53, 2.64, 2.66]}, "next_atom_beyond_those_A": 3.09, "Voronoi_volume_A3": 14.8}, "top_over_its_two_ends_eV": {"r²SCAN": [0.85, 0.57]}, "top_over_the_lowest_form_eV": {"r²SCAN": 0.85}}, {"hop": 2, "between_forms": ["C", "D"], "atoms_that_move_A": [["Cu", 2.31]], "Cu_at_the_top": {"neighbours_A": {"Al": [2.4, 2.4, 2.42, 2.43]}, "next_atom_beyond_those_A": 3.03, "Voronoi_volume_A3": 15.6}, "top_over_its_two_ends_eV": {"r²SCAN": [0.9, 0.89]}, "top_over_the_lowest_form_eV": {"r²SCAN": 1.17}}], "lowest_route_in_any_direction": {"hops_in_a_repeat": 8, "repeat_A": 4.8, "highest_hop": 2, "migration_barrier_eV": {"r²SCAN": 1.17, "PBEsol": 1.06, "RPBE": 0.95}}}], "at_the_boundary": [{"defect": "P in place of Cu, with one Cu vacancy", "searched": {"PET-MAD": {"starts": 383, "forms": 264, "paths": 748}, "r²SCAN": {"forms": 34, "paths": 21, "further_tops_looked_at": 15}}, "forms": [{"form": "A", "P": {"height_A": 1.41, "neighbours_A": {"Al": [2.38, 2.43, 2.45, 2.53, 2.64, 2.71]}, "next_atom_beyond_those_A": 3.23, "Voronoi_volume_A3": 16.8, "from_the_nearest_Cu_site_A": 1.95}, "antisites": ["Al on Cu, 2.5 Å from the empty site"], "atoms_between_sites": ["P"], "element_of_the_empty_site": "Cu", "emptiest_Cu_site_before_it_was_emptied": {"height_A": 1.96, "neighbours_A": {"Al": [2.4, 2.5, 2.53, 2.56, 2.58, 2.59, 2.66, 2.72], "Cu": [2.41, 2.49]}, "next_atom_beyond_those_A": 3.91, "Voronoi_volume_A3": 12.4}, "nearest_atom_to_that_site_now_A": 0.54, "P_to_that_A": 2.94, "host_atoms_well_off_their_sites": 1, "over_the_lowest_form_eV": {"r²SCAN": 0.0}}, {"form": "B", "P": {"height_A": 0.01, "neighbours_A": {"Al": [2.48, 2.5, 2.51, 2.6, 2.62, 2.66]}, "next_atom_beyond_those_A": 3.24, "Voronoi_volume_A3": 16.7, "from_the_nearest_Cu_site_A": 2.36}, "antisites": ["Al on Cu, 4.9 Å from the empty site"], "atoms_between_sites": ["Al", "Al", "Al", "Al", "P"], "element_of_the_empty_site": "Cu", "emptiest_Cu_site_before_it_was_emptied": {"height_A": 0.0, "neighbours_A": {"Al": [2.46, 2.48, 2.53, 2.56, 2.56, 2.64, 2.66, 2.66], "Cu": [2.49, 2.49]}, "next_atom_beyond_those_A": 4.18, "Voronoi_volume_A3": 12.6}, "nearest_atom_to_that_site_now_A": 0.48, "P_to_that_A": 3.12, "host_atoms_well_off_their_sites": 2, "over_the_lowest_form_eV": {"r²SCAN": 0.01}}, {"form": "C", "P": {"height_A": 3.21, "neighbours_A": {"Al": [2.32, 2.36, 2.36, 2.42]}, "next_atom_beyond_those_A": 2.7, "Voronoi_volume_A3": 16.1, "from_the_nearest_Cu_site_A": 2.41}, "emptiest_Cu_site_before_it_was_emptied": {"height_A": 0.0, "neighbours_A": {"Al": [2.46, 2.48, 2.53, 2.56, 2.56, 2.64, 2.66, 2.66], "Cu": [2.49, 2.49]}, "next_atom_beyond_those_A": 4.18, "Voronoi_volume_A3": 12.6}, "nearest_atom_to_that_site_now_A": 2.05, "P_to_that_A": 5.74, "host_atoms_well_off_their_sites": 1, "over_the_lowest_form_eV": {"r²SCAN": 0.7}}, {"form": "D", "P": {"height_A": 1.98, "neighbours_A": {"Cu": [2.39, 2.48], "Al": [2.47, 2.51, 2.57, 2.62, 2.7, 2.8, 2.86]}, "next_atom_beyond_those_A": 3.28, "Voronoi_volume_A3": 14.3, "from_the_nearest_Cu_site_A": 0.11}, "emptiest_Cu_site_before_it_was_emptied": {"height_A": 0.0, "neighbours_A": {"Al": [2.46, 2.48, 2.53, 2.56, 2.56, 2.64, 2.66, 2.66], "Cu": [2.49, 2.49]}, "next_atom_beyond_those_A": 4.18, "Voronoi_volume_A3": 12.6}, "nearest_atom_to_that_site_now_A": 2.35, "P_to_that_A": 6.39, "over_the_lowest_form_eV": {"r²SCAN": 0.76}}], "main_hops": [{"hop": 1, "between_forms": ["one that isn't listed", "one that isn't listed"], "atoms_that_move_A": [["Cu", 2.47], ["Al", 0.82]], "Cu_at_the_top": {"height_A": 0.05, "neighbours_A": {"Al": [2.3, 2.31, 2.4, 2.54, 2.66], "P": [2.33], "Cu": [2.85]}, "next_atom_beyond_those_A": 3.1, "Voronoi_volume_A3": 14.4}, "top_over_the_lowest_form_eV": {"r²SCAN": 1.43}}, {"hop": 2, "between_forms": ["one that isn't listed", "one that isn't listed"], "atoms_that_move_A": [["Cu", 2.47], ["P", 1.05]], "P_at_the_top": {"height_A": 1.88, "neighbours_A": {"Cu": [2.4, 2.51], "Al": [2.54, 2.54, 2.54, 2.63, 2.72, 2.8, 3.02]}, "next_atom_beyond_those_A": 3.28, "Voronoi_volume_A3": 14.7}, "top_over_the_lowest_form_eV": {"r²SCAN": 1.49}}, {"hop": 3, "between_forms": ["D", "C"], "atoms_that_move_A": [["P", 2.3], ["Al", 1.59], ["Al", 1.01], ["Al", 0.81]], "P_at_the_top": {"height_A": 2.07, "neighbours_A": {"Al": [2.32, 2.39, 2.41], "Cu": [2.38]}, "next_atom_beyond_those_A": 2.7, "Voronoi_volume_A3": 15.8}, "top_over_its_two_ends_eV": {"r²SCAN": [0.79, 0.84]}, "top_over_the_lowest_form_eV": {"r²SCAN": 1.55}}], "lowest_route_along_[010]": {"hops_in_a_repeat": 25, "repeat_A": {"[010]": 3.0, "[-101]": 3.84}, "highest_hop": 3, "migration_barrier_eV": {"r²SCAN": 1.55, "PBEsol": 1.55, "RPBE": 1.36}}, "lowest_route_along_[-101]": {"hops_in_a_repeat": 25, "repeat_A": {"[010]": 3.0, "[-101]": 3.84}, "highest_hop": 3, "migration_barrier_eV": {"r²SCAN": 1.55, "PBEsol": 1.55, "RPBE": 1.36}}}], "result": {"in the perfect crystal": {"migration_barrier_eV": {"r²SCAN": 1.17, "PBEsol": 1.06, "RPBE": 0.95}}, "along [010]": {"migration_barrier_eV": {"r²SCAN": 1.55, "PBEsol": 1.55, "RPBE": 1.36}}, "along [-101]": {"migration_barrier_eV": {"r²SCAN": 1.55, "PBEsol": 1.55, "RPBE": 1.36}}, "segregation_energy_eV_negative_if_bound": {"r²SCAN": -0.3, "PBEsol": -0.03, "RPBE": -0.23}, "easiest_top_over_the_lowest_state_in_the_perfect_crystal_eV": {"r²SCAN": 1.24, "PBEsol": 1.52, "RPBE": 1.13}, "easiest_direction_less_the_perfect_crystal_eV": {"r²SCAN": 0.38, "PBEsol": 0.48, "RPBE": 0.41}, "agreement": "The methods agree on the sign. In r²SCAN, PBEsol and RPBE the migration barrier is higher along the boundary. They span 0.10 eV, or 21% of the largest.", "with_the_segregation_energy_counted": {"about": "That difference plus the segregation energy is the change in the activation energy of the flux that this defect carries, while it's dilute and in equilibrium with the perfect crystal. A strongly bound one soon fills its sites, and then gains less. Another defect may carry more.", "easiest_direction_less_the_perfect_crystal_eV": {"r²SCAN": 0.08, "PBEsol": 0.46, "RPBE": 0.18}, "agreement": "The methods agree on the sign. In r²SCAN, PBEsol and RPBE that flux has a higher activation energy along the boundary. They span 0.38 eV, or 83% of the largest."}, "log10_rates": {"about": "The common logarithm of (kT/h) exp(−E/kT), per second, with that migration barrier as E. The prefactor is assumed, and entropies and correlation are left out, so it may be off by a few powers of ten. It's for a defect that is already there.", "at_100_C": {"easiest direction": {"r²SCAN": -8.0, "PBEsol": -8.0, "RPBE": -5.5, "spread": 2.5}, "perfect crystal": {"r²SCAN": -2.9, "PBEsol": -1.4, "RPBE": 0.1, "spread": 3.0}}, "at_400_C": {"easiest direction": {"r²SCAN": 1.5, "PBEsol": 1.5, "RPBE": 3.0, "spread": 1.5}, "perfect crystal": {"r²SCAN": 4.4, "PBEsol": 5.2, "RPBE": 6.0, "spread": 1.6}}}}, "structures": {"of": "P in place of Cu, with one Cu vacancy, at the boundary, relaxed in r²SCAN", "cell_A": [[9.0021, -3.8423, 0.0], [6.0014, 7.6847, 0.0], [0.0, 0.0, 26.5595]], "boundary_at_z_A": 13.28, "symbols": "Al Al Al Al Al Al Al Al Al Al Al Al Al Al Al Al Cu Cu Cu Cu Cu Cu Cu Cu Cu Cu Cu Cu Al Al Al Al Al Al Al Al Al Al Al Al Al Al Al Al Al Al Al Al Al Al Al Al Al Al Al Al Al Al Al Al Al Al Al Al Al Al Al Al Al Al Al Al Al Al Al Al Al Al Al Al Al Al Al Al Al Al Al Al Al Al Al Al Al Al Al Al Al Al Al Al Al Al Al Al Al Al Al Al Al Al Al Al Al Al Al Al Al Al Al Al Al Al Al Al Cu Cu Cu Cu Cu Cu Cu Cu Cu Cu Cu Cu Cu Cu Cu Cu Cu Cu Cu Cu Cu Cu Cu Cu Cu Cu Cu Cu Cu Cu Cu Cu Cu Cu Cu Cu Cu Cu Cu Cu Cu Cu P", "lowest_form_A": [[1.08, 3.94, 0.0], [-2.0, 4.81, 0.0], [-0.94, 2.45, 1.57], [-0.94, 2.45, 24.99], [7.08, 3.94, 0.0], [4.01, 4.81, 0.0], [5.07, 2.45, 1.57], [5.07, 2.45, 24.99], [4.08, 7.78, 0.0], [1.0, 8.65, 0.0], [2.07, 6.29, 1.57], [2.07, 6.29, 24.99], [10.08, 7.78, 0.0], [7.01, 8.65, 0.0], [8.07, 6.29, 1.57], [8.07, 6.29, 24.99], [0.04, 6.2, 0.0], [-0.03, 0.06, 1.96], [-0.03, 0.06, 24.6], [6.04, 6.2, 0.0], [5.97, 0.06, 1.96], [5.97, 0.06, 24.6], [3.04, 10.04, 0.0], [2.97, 3.9, 1.96], [2.97, 3.9, 24.6], [9.04, 10.04, 0.0], [8.97, 3.9, 1.96], [8.97, 3.9, 24.6], [-0.89, 5.43, 2.36], [0.97, 3.93, 3.51], [-2.03, 3.1, 4.18], [-0.93, 5.43, 5.37], [2.06, 4.57, 6.04], [-2.04, 3.1, 7.2], [1.01, 2.23, 7.92], [2.12, 4.58, 9.11], [-0.92, 3.7, 9.77], [0.35, 0.37, 11.41], [1.05, 5.24, 11.69], [-1.03, 3.81, 13.79], [2.05, 2.67, 13.14], [0.99, 5.27, 14.9], [0.92, 2.23, 15.61], [-0.98, 3.73, 16.82], [2.02, 4.57, 17.44], [0.95, 2.24, 18.64], [-2.06, 3.08, 19.35], [2.04, 4.58, 20.53], [-0.97, 5.42, 21.2], [-2.05, 3.08, 22.39], [0.96, 3.92, 23.06], [-0.91, 5.43, 24.2], [5.11, 5.43, 2.36], [6.98, 3.93, 3.51], [3.98, 3.09, 4.18], [5.07, 5.44, 5.37], [8.08, 4.59, 6.05], [4.01, 3.11, 7.22], [7.01, 2.27, 7.9], [8.06, 4.6, 9.15], [5.11, 3.79, 9.74], [6.92, 2.22, 10.91], [6.9, 5.16, 11.78], [4.94, 3.7, 13.36], [8.04, 2.8, 13.31], [6.88, 5.2, 14.85], [6.88, 2.24, 15.68], [5.01, 3.74, 16.79], [8.02, 4.59, 17.48], [6.95, 2.23, 18.67], [3.94, 3.08, 19.33], [8.03, 4.58, 20.52], [5.03, 5.42, 21.2], [3.95, 3.08, 22.39], [6.96, 3.92, 23.07], [5.1, 5.43, 24.19], [2.11, 9.27, 2.36], [3.97, 7.76, 3.5], [0.97, 6.92, 4.17], [2.06, 9.27, 5.34], [5.06, 8.43, 6.03], [0.97, 6.9, 7.24], [4.01, 6.09, 7.92], [5.03, 8.43, 9.0], [2.07, 7.56, 9.74], [3.96, 6.1, 10.91], [3.77, 8.98, 11.65], [1.91, 7.56, 13.41], [4.93, 6.87, 13.27], [3.92, 9.02, 14.97], [3.9, 6.06, 15.62], [2.03, 7.58, 16.78], [5.03, 8.42, 17.49], [3.93, 6.06, 18.65], [0.94, 6.92, 19.34], [5.03, 8.41, 20.53], [2.03, 9.27, 21.2], [0.95, 6.92, 22.39], [3.96, 7.76, 23.06], [2.1, 9.27, 24.2], [8.1, 9.28, 2.36], [9.97, 7.77, 3.49], [6.97, 6.94, 4.16], [8.06, 9.29, 5.35], [11.07, 8.44, 6.0], [6.98, 6.94, 7.22], [9.97, 6.08, 7.88], [11.09, 8.44, 9.04], [8.23, 7.56, 9.63], [9.95, 6.03, 10.92], [9.86, 8.98, 11.65], [7.92, 7.54, 13.62], [11.03, 6.69, 13.29], [9.99, 9.07, 14.9], [9.89, 6.09, 15.64], [8.01, 7.59, 16.78], [11.03, 8.42, 17.51], [9.94, 6.07, 18.67], [6.94, 6.92, 19.33], [11.03, 8.42, 20.53], [8.04, 9.27, 21.2], [6.95, 6.92, 22.39], [9.96, 7.76, 23.06], [8.1, 9.27, 24.19], [0.0, 1.59, 3.81], [0.02, 3.08, 5.71], [0.03, 4.57, 7.6], [0.04, 6.05, 9.49], [0.06, 7.59, 11.35], [-0.01, 7.63, 15.28], [-0.01, 6.08, 17.11], [-0.01, 4.58, 19.0], [-0.01, 3.07, 20.86], [-0.01, 1.58, 22.75], [6.01, 1.6, 3.81], [6.04, 3.1, 5.7], [6.05, 4.63, 7.59], [6.09, 6.19, 9.56], [5.96, 1.43, 13.26], [5.98, 7.64, 15.25], [5.98, 6.07, 17.11], [5.98, 4.58, 18.99], [5.99, 3.08, 20.87], [5.99, 1.58, 22.75], [3.01, 5.43, 3.81], [3.01, 6.92, 5.69], [2.99, 8.43, 7.54], [3.03, 9.93, 9.43], [2.96, 11.47, 11.28], [2.99, 5.3, 13.26], [3.0, 11.42, 15.29], [2.97, 9.92, 17.15], [2.98, 8.41, 19.0], [2.98, 6.92, 20.87], [2.99, 5.42, 22.75], [9.01, 5.43, 3.81], [9.02, 6.93, 5.67], [9.06, 8.46, 7.52], [9.06, 9.95, 9.44], [9.2, 11.46, 11.32], [8.96, 5.31, 13.29], [9.0, 11.42, 15.19], [8.99, 9.92, 17.1], [8.98, 8.42, 18.99], [8.98, 6.92, 20.87], [8.99, 5.42, 22.75], [-0.01, 2.83, 11.87]], "top_of_the_easiest_route_A": [[1.08, 3.94, 0.0], [-2.0, 4.81, 0.0], [-0.94, 2.45, 1.57], [-0.94, 2.45, 24.99], [7.08, 3.94, 0.0], [4.01, 4.81, 0.0], [5.07, 2.45, 1.57], [5.07, 2.45, 24.99], [4.08, 7.78, 0.0], [1.0, 8.65, 0.0], [2.07, 6.29, 1.57], [2.07, 6.29, 24.99], [10.08, 7.78, 0.0], [7.01, 8.65, 0.0], [8.07, 6.29, 1.57], [8.07, 6.29, 24.99], [0.04, 6.2, 0.0], [-0.03, 0.06, 1.96], [-0.03, 0.06, 24.6], [6.04, 6.2, 0.0], [5.97, 0.06, 1.96], [5.97, 0.06, 24.6], [3.04, 10.04, 0.0], [2.97, 3.9, 1.96], [2.97, 3.9, 24.6], [9.04, 10.04, 0.0], [8.97, 3.9, 1.96], [8.97, 3.9, 24.6], [-0.89, 5.42, 2.37], [0.97, 3.9, 3.49], [-2.03, 3.06, 4.16], [-0.94, 5.39, 5.36], [2.08, 4.53, 6.02], [-2.01, 3.03, 7.24], [1.0, 2.18, 7.89], [2.07, 4.54, 9.07], [-0.96, 3.76, 9.72], [1.07, 2.25, 10.84], [1.24, 5.74, 11.58], [-1.1, 3.92, 13.59], [1.6, 3.26, 13.27], [0.92, 5.34, 14.95], [0.95, 2.29, 15.66], [-0.98, 3.82, 16.8], [2.03, 4.67, 17.49], [0.96, 2.31, 18.68], [-2.04, 3.15, 19.36], [2.03, 4.63, 20.54], [-0.97, 5.47, 21.21], [-2.04, 3.11, 22.39], [0.96, 3.94, 23.07], [-0.91, 5.44, 24.2], [5.11, 5.42, 2.36], [6.97, 3.9, 3.5], [3.97, 3.07, 4.17], [5.06, 5.41, 5.36], [8.06, 4.56, 6.0], [3.99, 3.04, 7.25], [6.98, 2.17, 7.91], [8.12, 4.51, 8.86], [5.06, 3.74, 9.78], [6.97, 2.22, 10.85], [6.53, 5.61, 12.32], [4.83, 3.86, 13.44], [8.26, 2.97, 13.12], [6.92, 5.35, 15.0], [6.94, 2.36, 15.6], [5.02, 3.84, 16.8], [8.04, 4.66, 17.53], [6.96, 2.3, 18.68], [3.95, 3.15, 19.36], [8.03, 4.63, 20.54], [5.03, 5.46, 21.22], [3.96, 3.11, 22.4], [6.97, 3.94, 23.07], [5.09, 5.44, 24.2], [2.11, 9.27, 2.36], [3.97, 7.75, 3.49], [0.96, 6.9, 4.16], [2.07, 9.24, 5.34], [5.08, 8.36, 6.02], [0.96, 6.88, 7.17], [3.98, 6.05, 7.89], [5.09, 8.43, 9.1], [2.15, 7.44, 9.6], [4.04, 6.07, 10.98], [4.58, 9.66, 11.74], [1.98, 7.74, 13.84], [4.62, 7.41, 13.3], [4.06, 9.35, 15.02], [3.94, 6.2, 15.65], [2.04, 7.67, 16.81], [5.02, 8.51, 17.52], [3.95, 6.14, 18.69], [0.95, 6.97, 19.36], [5.03, 8.47, 20.54], [2.03, 9.31, 21.22], [0.95, 6.95, 22.4], [3.96, 7.78, 23.08], [2.09, 9.28, 24.2], [8.11, 9.26, 2.36], [9.97, 7.76, 3.5], [6.97, 6.91, 4.17], [8.07, 9.23, 5.36], [11.08, 8.38, 6.04], [7.0, 6.89, 7.26], [10.05, 6.06, 7.88], [11.1, 8.38, 9.11], [8.09, 7.52, 9.81], [10.75, 5.4, 11.57], [10.16, 9.41, 11.63], [7.68, 8.01, 13.41], [10.42, 7.38, 13.32], [10.03, 9.38, 14.99], [9.94, 6.19, 15.72], [8.02, 7.66, 16.83], [11.03, 8.53, 17.51], [9.95, 6.16, 18.68], [6.96, 6.98, 19.37], [11.03, 8.48, 20.54], [8.03, 9.31, 21.22], [6.96, 6.95, 22.4], [9.96, 7.79, 23.08], [8.09, 9.28, 24.2], [0.01, 1.57, 3.8], [0.03, 3.03, 5.68], [0.04, 4.52, 7.53], [0.05, 6.05, 9.43], [-0.04, 7.72, 15.29], [-0.02, 6.15, 17.14], [-0.01, 4.64, 19.01], [-0.01, 3.12, 20.88], [-0.01, 1.61, 22.76], [6.01, 1.57, 3.82], [6.01, 3.05, 5.71], [6.01, 4.58, 7.59], [6.04, 6.07, 9.52], [6.03, 7.75, 11.35], [6.07, 1.72, 13.26], [6.0, 7.73, 15.3], [5.98, 6.17, 17.16], [5.99, 4.64, 19.01], [5.99, 3.13, 20.88], [5.99, 1.61, 22.76], [3.02, 5.41, 3.8], [3.01, 6.89, 5.67], [3.06, 8.41, 7.53], [3.01, 9.87, 9.53], [2.98, 11.48, 11.42], [2.99, 5.51, 13.33], [2.96, 11.59, 15.24], [2.98, 10.04, 17.17], [2.98, 8.49, 19.02], [2.99, 6.97, 20.89], [2.99, 5.45, 22.76], [9.01, 5.42, 3.8], [9.02, 6.89, 5.69], [9.05, 8.37, 7.58], [9.07, 9.89, 9.46], [8.98, 11.55, 11.37], [8.93, 5.5, 13.45], [8.98, 11.6, 15.24], [8.99, 10.03, 17.15], [8.99, 8.5, 19.02], [9.0, 6.97, 20.89], [9.0, 5.45, 22.76], [-0.57, 8.71, 11.21]]}, "notes_on_the_results": {"doubts": ["For P in place of Cu, with one Cu vacancy, at the boundary: its lowest form has an atom on another element's site, and might come apart. Such forms weren't sought systematically, so other cells may have one that was missed. In r²SCAN, at the relaxations' settings, it lies 0.22 eV under the lowest relaxed form with none, from which its barriers would be that much lower.", "For P in place of Cu, with one Cu vacancy, at the boundary: its route along [010] passes a form with an atom on another element's site, and such routes weren't sought systematically.", "For P in place of Cu, with one Cu vacancy, at the boundary: its route along [-101] passes a form with an atom on another element's site, and such routes weren't sought systematically.", "For P in place of Cu, with one Cu vacancy, in the perfect crystal: its route in any direction passes a form with an atom on another element's site, and such routes weren't sought systematically."]}, "run_times": ["search for forms and paths on the learned potential PET-MAD (167 atoms): 8,606 s on 16 vCPUs (AMD EPYC).", "r²SCAN relaxations of forms, paths and saddles in the DFT code, 19 runs (167 atoms): 9 to 182 s each on one H100.", "force constants on the learned potential PET-MAD, from which DFT's optimiser starts, 14 runs (167 atoms): 42 to 477 s each on 8 vCPUs (AMD EPYC, Intel Xeon).", "search for forms and paths on the learned potential PET-MAD, 21 runs (95 to 167 atoms): 3 to 2,318 s each on 8 vCPUs (AMD EPYC, Intel Xeon).", "r²SCAN single point, with a search for lower electronic states, in the DFT code, 7 runs (167 atoms): 29 to 37 s each on one H100.", "PBEsol stresses of the perfect crystal, for its lattice, in the DFT code (6 atoms): 51 s on 16 vCPUs (AMD EPYC).", "PBEsol single point, with a search for lower electronic states, in the DFT code, 4 runs (167 atoms): 19 to 27 s each on one H100.", "RPBE stresses of the perfect crystal, for its lattice, in the DFT code (6 atoms): 49 s on 16 vCPUs (AMD EPYC).", "RPBE single point, with a search for lower electronic states, in the DFT code, 4 runs (167 atoms): 19 to 28 s each on one H100.", "r²SCAN single point, with a search for lower electronic states, in the DFT code (168 atoms): 33 s on one H200.", "PBEsol single point, with a search for lower electronic states, in the DFT code (168 atoms): 17 s on one H200.", "RPBE single point, with a search for lower electronic states, in the DFT code (168 atoms): 19 s on one H200.", "r²SCAN relaxations of forms, paths and saddles in the DFT code, 7 runs (95 atoms): 49 to 788 s each on 8 vCPUs (AMD EPYC, AMD EPYC 9755).", "r²SCAN single point, with a search for lower electronic states, in the DFT code, 7 runs (95 to 96 atoms): 174 to 568 s each on 8 vCPUs (AMD EPYC, AMD EPYC 9755, Intel Xeon).", "PBEsol single point, with a search for lower electronic states, in the DFT code, 4 runs (95 to 96 atoms): 112 to 212 s each on 8 vCPUs (AMD EPYC, AMD EPYC 9755, Intel Xeon).", "RPBE single point, with a search for lower electronic states, in the DFT code, 4 runs (95 to 96 atoms): 129 to 183 s each on 8 vCPUs (AMD EPYC, Intel Xeon)."]}